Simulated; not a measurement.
{"formula": "In2Ga4O9", "space_group": "P-3c1", "property": "orbital make-up of the electronic states", "method": {"name": "r²SCAN, with Löwdin's projections of the states", "program": "our DFT code", "known_error": "In our tests on 61 crystals, our DFT code and VASP agreed within 0.05 eV on a centre and 1 point on a share nine times in ten, but another choice of orbitals often changes a share by 10 to 60% of itself, and typically moves a centre by 0.1 eV, or by 0.3 for an early metal's d and 0.7 for a metal's p."}, "notes": ["Our DFT code projects the states on free atoms' orbitals, made orthogonal by Löwdin's method, and our own script averages over energy, so counts and shares are approximate.", "A shell's centre is the mean energy of the middle 80% of its filled states, over all its element's atoms, and its marks are the means around their 10% and 90% points. Its count includes its share of the bonds, so a formally empty shell has one too.", "What a shell has below the lowest energy that is counted, as in the 2s bands of N, O and F, is left out, so its count can be short.", "Energies are from the valence-band top, and states are counted down to −12 eV, or −17 for In 5s and Ga 4s. A shell may have gaps between its marks, so its centre is a mean and needn't be a level. Weight in a distant band can pull a mark far out, and the centre too.", "The shares of the highest filled and the lowest empty state are means over any states that are degenerate with them. Those within 0.3 eV can differ, since a flatter band nearby can outweigh that state.", "The rest of the states lies in shells that aren't named, such as most elements' outer s, or in no orbital, as between the atoms.", "These states are calculated without spin–orbit coupling, which would split In 5p.", "The remaining notes are on the crystal's structure and ground state.", "The gap in r²SCAN is typically 20 to 30% too narrow, by our tests."], "structure": {"cell": {"a": 5.158, "c": 13.838}, "sites": [["In", "4c", 0, 0, 0.1397], ["Ga", "4d", "1/3", "2/3", 0.019], ["Ga", "4d", "1/3", "2/3", 0.3108], ["O", "6f", 0.6785, 0, 0.25], ["O", "12g", 0.0295, 0.3876, 0.419]], "relaxed_in": "r²SCAN", "starting_structure": "a calculated one from the Alexandria database"}, "values": {"filled_shells": {"In 5s": {"electrons_per_atom": 0.5, "centre_eV": -4.58, "lower_mark_eV": -5.9, "upper_mark_eV": -2.1}, "In 5p": {"electrons_per_atom": 0.7, "centre_eV": -2.95, "lower_mark_eV": -5.2, "upper_mark_eV": -1.0}, "Ga 4s": {"electrons_per_atom": 0.5, "centre_eV": -5.36, "lower_mark_eV": -6.7, "upper_mark_eV": -2.9}, "Ga 4p": {"electrons_per_atom": 0.7, "centre_eV": -3.25, "lower_mark_eV": -5.3, "upper_mark_eV": -1.3}, "O 2p": {"electrons_per_atom": 4.9, "centre_eV": -2.07, "lower_mark_eV": -5.2, "upper_mark_eV": -0.3}}, "shares_within_0.3_eV_of_the_valence_band_top_percent": {"O 2p": 96, "the rest": 4}, "shares_within_0.3_eV_of_the_conduction_band_bottom_percent": {"Ga 4s": 34, "In 5s": 25, "O 2p": 6, "Ga 4p": 2, "In 5p": 1, "the rest": 32}, "shares_of_the_highest_filled_state_percent": {"O 2p": 97, "the rest": 3}, "shares_of_the_lowest_empty_state_percent": {"Ga 4s": 38, "In 5s": 28, "O 2p": 1, "the rest": 33}}, "ground_state": {"method": "r²SCAN", "program": "our DFT code", "energy_above_hull_meV_per_atom": 51, "magnetic_order": "none"}, "run_times": {"this_property": ["Our DFT code, r²SCAN single point with density of states (30 atoms, 108 k-points, 676-point k-mesh for the density of states): 39 s on 16 vCPUs (AMD EPYC)."]}}